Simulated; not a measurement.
{"formula": "SrGeTeO6", "space_group": "P312", "property": "point defect", "of": {"defect": "Te on Ge's site"}, "method": {"name": "HSE06 supercell at one k-point, with the atoms held where r²SCAN left them after a search in PBEsol, and corrected for its size", "program": "VASP 6.6.1, with our DFT code for the band gap and the permittivities, and pydefect 0.10.1 for the correction", "known_error": "This sort of defect wasn't checked systematically, but donors' levels deeper than 0.1 eV were 0.3 eV from measured ones on average, and anion vacancies' 0.5 eV."}, "notes": ["Charges from +2 to 0 were calculated, in a supercell of 72 atoms whose images lie 10.2 Å apart. There, at one mean-value k-point, away from Γ, VASP relaxed ten defect structures with PBEsol, and then, with r²SCAN, the best at each charge that the defect held. A relaxation stops, often at its first step in the second functional, once it is predicted to gain under 4 meV more in the first or 8 meV in the second, and that gain is counted. One that runs out of steps may have up to 50 meV left. The size correction (after Kumagai and Oba) uses a static permittivity of 6.9 to 10.1 by axis.", "VASP then ran HSE06 on three of the defect's structures and on the perfect cell, with the atoms held. Those are the states that were stable in r²SCAN or might become so, and the hybrid hasn't tested any other charge. The valence-band top is the perfect cell's highest level, moved by r²SCAN's step from its k-point to the true top, and the gap of 5.1 eV is HSE06's by our DFT code. These values leave out spin–orbit coupling, which hardly changes the ground state's gap.", "Only the nearest neighbours are listed, so longer bonds may be left out.", "The remaining notes are on the crystal's structure and ground state.", "The gap in r²SCAN is typically 20 to 30% too narrow, by our tests."], "caution": "Some of these results are doubtful; see the notes after them.", "structure": {"cell": {"a": 5.079, "c": 5.442}, "sites": [["Sr", "1a", 0, 0, 0], ["Ge", "1d", "1/3", "2/3", 0.5], ["Te", "1f", "2/3", "1/3", 0.5], ["O", "6l", 0.004, 0.3823, 0.6977]], "relaxed_in": "r²SCAN", "starting_structure": "a measured one from the Crystallography Open Database"}, "values": {"host_band_gap_eV": 5.13, "stable_charges": [2, 1, 0], "further_charges_may_be_stable": true, "transition_levels": [{"charges": "+2/+1", "above_valence_band_eV": 3.12, "below_conduction_band_eV": 2.01}, {"charges": "+1/0", "above_valence_band_eV": 3.19, "below_conduction_band_eV": 1.94}]}, "ground_state": {"method": "r²SCAN", "program": "our DFT code", "energy_above_hull_meV_per_atom": 0, "magnetic_order": "none"}, "notes_on_the_results": {"notes": ["As the Fermi level rises through the gap, the defect's charge goes from +2 to +1, then 0. (+2/+1) lies 3.12 eV above the valence-band top and 2.01 eV below the conduction-band bottom. (+1/0) lies 3.19 eV above the valence-band top and 1.94 eV below the conduction-band bottom. No negative state was found to be stable in the gap.", "Counting from the valence-band top, the study from r²SCAN's energies, in the same gap, has (+2/+1) at 3.19 eV; (+1/0) at 3.22 eV.", "At a charge of +2, it has 6 O at 1.93 Å, where Ge had 6 O at 1.90 Å. At a charge of +1, with one unpaired electron and 94% of the atoms' spin on one Te and six O, it has 6 O at 2.03 Å, where Ge had 6 O at 1.90 Å. At a charge of 0, it has 6 O at 2.05 to 2.22 Å, where Ge had 6 O at 1.90 Å.", "No run was made at a negative charge, since the search stops where PBEsol shows no level of the defect's own for more electrons, so such a state isn't ruled out.", "The charge +1 is stable by only 0.03 eV, which is within this method's error, so it may not be stable at all. HSE06 often makes so wide a gap too narrow, by a few tenths of an eV or, in the widest, by over 2 eV, so levels may lie further from one edge or both than is given, and one just inside the true gap may be missed."]}, "run_times": {"this_property": ["Our DFT code, r²SCAN single point (9 atoms, 81 k-points): 11 s on 4 vCPUs (AMD EPYC).", "Our DFT code, HSE06 single point with band energies (9 atoms, 4×4×4 k-mesh, bands at 1 k-point): 19 s on 16 vCPUs (AMD EPYC).", "Our DFT code, r²SCAN single point with band energies (9 atoms, 6×6×6 k-mesh, bands at 4 k-points): 11 s on 4 vCPUs (AMD EPYC).", "Our DFT code, r²SCAN DFPT Γ-point phonons, permittivity and Born charges with their ground state (9 atoms, 81 k-points, further k-points of its own for the field's response): 14 s on 16 vCPUs (AMD EPYC).", "pydefect, finite-size charge corrections, 10 runs: 2 to 3 s each on 4 vCPUs, summing to 22 s.", "Its runs, timed or not, include those on the perfect crystal, and the semilocal search for the defect's structures."]}}